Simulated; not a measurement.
{"formula": "KNa2POS3", "space_group": "Cm", "property": "relaxed structure and formation energy", "method": {"name": "r²SCAN", "program": "dft", "known_error": "On compounds other than oxides and halides in our tests, it missed measured formation enthalpies by 0.06 eV per atom and volumes by 1.6% on average. Its competing phases and elements may have used any of our builds. Put on one zero, their energies agreed within 0.13 meV per atom in nine of ten, but about one magnetic run in fifty ended in another state."}, "notes": ["The hull is built from a list of measured and predicted phases of these elements, in the same method. Most of those were relaxed by a learned potential and then loosely by DFT, which in a few left the potential's cell as it was.", "A label such as S1 counts that element's sites, in the structure's order.", "Our list of phases has no other structure of this formula, so none was compared.", "The gap in r²SCAN is typically 20 to 30% too narrow, by our tests."], "values": {"formation_energy_eV_per_atom": -1.418, "energy_above_hull_meV_per_atom": 26, "cohesive_energy_eV_per_atom": 3.68, "band_gap_eV": 3.63, "gap_is_direct": true, "least_direct_gap_eV": 3.63, "density_g_per_cm3": 2.16, "volume_Å3_per_atom": 21.97, "magnetic_order": "none", "dimensions_of_bonding": 3, "is_polar": true, "nearest_neighbours_Å": {"P–O": 1.53, "P–S": 2.05, "Na–O": 2.32, "K–O": 2.95}, "neighbours": {"K": "1 O at 2.95 Å and 6 S at 3.09 to 3.38 Å", "Na": "1 O at 2.32 Å and 4 S (2 at 2.82, 1 at 2.91 and 1 at 3.15 Å)", "P": "1 O at 1.53 Å and 3 S (1 at 2.05 and 2 at 2.06 Å)", "O": "1 P at 1.53 Å, 2 Na at 2.32 Å and 1 K at 2.95 Å", "S1": "1 P at 2.05 Å, 2 Na at 2.91 Å and 2 K at 3.09 and 3.14 Å", "S2": "1 P at 2.06 Å, 3 Na (2 at 2.82 and 1 at 3.15 Å) and 2 K at 3.24 and 3.38 Å"}, "shortest_distances_of_other_pairs_Å": {"Na–P": 3.23, "K–P": 3.64, "K–Na": 3.77, "Na–Na": 3.92}, "lowest_mixture_of_other_formulas": [{"formula": "Na3POS3", "space_group": "Cmc2_1", "share_of_atoms": 0.5, "formation_energy_eV_per_atom": -1.407, "structure_is_from": "the Materials Project"}, {"formula": "K3PS4", "space_group": "Pnma", "share_of_atoms": 0.333, "formation_energy_eV_per_atom": -1.186, "structure_is_from": "the Materials Project"}, {"formula": "Na3PO3S", "space_group": "R3c", "share_of_atoms": 0.167, "formation_energy_eV_per_atom": -2.072, "structure_is_from": "the Materials Project"}], "energy_above_that_mixture_meV_per_atom": 26}, "structure": {"cell": {"a": 7.748, "b": 9.557, "c": 5.748, "beta": 124.32}, "sites": [["K", "2a", 0, 0, 0], ["Na", "4b", 0.0228, 0.2825, 0.4739], ["P", "2a", 0.4754, 0, 0.012], ["O", "2a", 0.4546, 0, 0.2615], ["S", "2a", 0.1872, 0, 0.6372], ["S", "4b", 0.1339, 0.3234, 0.028]], "relaxed_in": "r²SCAN", "before_relaxation": {"source": "a calculated one from the Open Quantum Materials Database", "space_group": "Cm", "cell": {"a": 7.92, "b": 9.551, "c": 5.845, "beta": 125.97}, "sites": [["K", "2a", 0, 0, 0], ["Na", "4b", 0.0272, 0.2799, 0.4805], ["P", "2a", 0.495, 0, 0.0223], ["O", "2a", 0.4939, 0, 0.286], ["S", "2a", 0.1965, 0, 0.6527], ["S", "4b", 0.1449, 0.3223, 0.0252]]}}, "notes_on_the_results": {"notes": ["DFT reaches this structure both by itself and after a learned potential has taken the relaxation's first steps. No distortion of lower symmetry was looked for, except any that an order of spins or orbitals brings, so the crystal may be unstable against one.", "Through its 1 O and 4 S, Na shares an edge with 1 P, and corners with 8 Na (Na–S/O–Na 82 to 148°) and 3 P. Through its 1 O and 3 S, P shares edges with 2 Na, and corners with 6 Na. That count leaves out K.", "The formation energy is relative to bcc K, bcc Na, black P (measured enthalpies usually start from red P or else from white P, which lies higher), O₂ molecules and orthorhombic S₈.", "No moments survive from a start with parallel spins.", "The band gap is direct, at the zone-boundary point k = (1, 0, −0.5). Here k is in the reciprocal axes of the conventional cell."]}, "run_times": {"relaxation_and_ground_state": ["The learned potential PET-MAD, first guess at the structure, which DFT may not use (8 atoms): 9 s on 4 vCPUs (AMD EPYC).", "r²SCAN single point, 3 runs (8 atoms): from 14 s to 22 s (both of those: 60 k-points, spin-polarised) on 4 vCPUs (Intel Xeon), summing to 52 s.", "r²SCAN relaxation, 2 runs (8 atoms): 11 s (36 k-points, 6 steps) and 17 s (60 k-points, 7 steps) on 4 vCPUs (Intel Xeon).", "r²SCAN single point with band energies, 3 runs (8 atoms, 60 k-points): from 8 s (bands at 10 k-points) to 39 s (bands at 135 k-points) on 4 vCPUs (Intel Xeon), summing to 64 s.", "Together these used 10 vCPU-minutes."]}}